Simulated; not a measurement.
{"formula": "KTl2PO4", "space_group": "Pmn2_1", "property": "spin–orbit splittings at the band edges", "method": {"name": "r²SCAN with spin–orbit coupling", "program": "dft", "known_error": "In our tests on 11 semiconductors with no atom heavier than tellurium, r²SCAN's split-off energies were typically 5% under the measured ones (in Carrier and Wei, arXiv:cond-mat/0403409), while its gaps are usually too narrow, and its spin splittings have had only one test against measurement (Sakano et al., arXiv:1205.3005)."}, "notes": ["The bands, and so the gap, were made self-consistent with spin–orbit coupling, with no atom moved.", "Coordinates of k are in the reciprocal axes of the conventional cell.", "The remaining notes are on the crystal's structure and ground state.", "The gap in r²SCAN+rVV10 is typically 20 to 30% too narrow, by our tests."], "structure": {"cell": {"a": 7.606, "b": 7.102, "c": 5.556}, "sites": [["K", "2a", 0, 0.1389, 0], ["Tl", "4b", 0.2354, 0.6625, 0.0034], ["P", "2a", 0, 0.9068, 0.5127], ["O", "2a", 0, 0.1282, 0.5005], ["O", "2a", 0, 0.829, 0.2525], ["O", "4b", 0.1672, 0.8469, 0.6483]], "relaxed_in": "r²SCAN+rVV10", "starting_structure": "a calculated one from the Alexandria database"}, "values": {"r²SCAN_gap_without_the_coupling_eV": 1.66, "r²SCAN_gap_with_the_coupling_eV": 1.58, "valence_top_at": "zone-boundary point k = (0, 0.5, 0)", "conduction_bottom_at": "Γ", "valence_spin_splitting_meV": 0, "valence_spin_splitting_coefficient_α_eV_Å": 0.11, "conduction_spin_splitting_meV": 0, "conduction_spin_splitting_coefficient_α_eV_Å": 0.2}, "ground_state": {"method": "r²SCAN+rVV10", "program": "dft", "energy_above_hull_meV_per_atom": 56, "magnetic_order": "none"}, "notes_on_the_results": {"notes": ["Without the coupling, neither edge is a threefold level that lies clear of the other bands, so no split-off energy is given.", "Spins at the valence edge: the band's two branches lie within 1 meV of each other. Near the zone-boundary point k = (0, 0.5, 0) they part by 2αk, with a linear coefficient α of 0.11 eV Å along [1 0 0], 0.05 along [0 1 0], and next to nothing at right angles to both. The spins turn the opposite way to k as k goes round the point, in Dresselhaus's pattern. Their component along any one axis makes up at most 82% of their squared length, with each direction of k weighted by its splitting squared. Rashba's pattern makes up 11% of the spins' squared length, with the same weights.", "Spins at the conduction edge: the band's two branches lie within 1 meV of each other. Near Γ they part by 2αk, with a linear coefficient α of 0.20 eV Å along [1 0 0], 0.05 along [0 1 0], and next to nothing at right angles to both. The spins keep mostly to one axis, along [0 1 0]. Their component along it makes up 94% of their squared length, with each direction of k weighted by its splitting squared. Rashba's pattern makes up 26% of the spins' squared length, with the same weights."]}, "run_times": {"this_property": ["r²SCAN single point, 2 runs (16 atoms): 18 s (36 k-points) and 35 s (128 k-points) on 4 vCPUs (Intel Xeon).", "r²SCAN single point with band energies (16 atoms, 36 k-points, bands at 72 k-points): 16 s on 16 vCPUs (Intel Xeon).", "r²SCAN single point with band energies (16 atoms, 36 k-points, bands at 16 k-points): 27 s on 4 vCPUs (Intel Xeon).", "r²SCAN+SOC single point with band energies (16 atoms, 36 k-points, with a search for the band edges over many further k-points): 1.8 min on 16 vCPUs (Intel Xeon).", "Together these used 38 vCPU-minutes."]}}